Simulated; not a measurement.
{"formula": "Ce2N2Se", "space_group": "P6_3/mmc", "property": "effective masses", "method": {"name": "r²SCAN without spin–orbit coupling or phonons, as the bare bands' conductivity masses, averaged over each edge's carriers at 300 K", "program": "The DFT code and BoltzTraP2 26.3.1"}, "notes": ["A carrier's mass is the harmonic mean over directions.", "The distance to the next band is the least at one k-point, among the states within 0.1 eV of the edge.", "A density-of-states mass gives the effective density of states at 300 K, and can lie under the conductivity mass where a band isn't parabolic."], "caution": "Some of these results are doubtful; see the notes after them.", "structure": {"cell": {"a": 3.921, "c": 14.096}, "sites": [["Ce", "4f", "1/3", "2/3", 0.1006], ["N", "4f", "1/3", "2/3", 0.5622], ["Se", "2b", 0, 0, 0.25]], "relaxed_in": "r²SCAN", "starting_structure": "a calculated one from the Alexandria database"}, "values": {"electron_mass_mₑ": 4.5, "electron_masses_by_direction_mₑ": {"in the ab plane": 5.2, "along c": 3.6}, "electron_density_of_states_mass_mₑ": 3.9, "effective_density_of_conduction_states_at_300_K_per_cm3": 1.9e+20, "conduction_bottom_at": "Γ", "distance_to_the_next_conduction_band_eV": 0.0, "hole_mass_mₑ": 1.4, "hole_masses_by_direction_mₑ": {"in the ab plane": 0.95, "along c": 22}, "hole_density_of_states_mass_mₑ": 3.9, "effective_density_of_valence_states_at_300_K_per_cm3": 1.9e+20, "valence_top_at": "K", "distance_to_the_next_valence_band_eV": 0.0}, "ground_state": {"method": "r²SCAN", "program": "dft", "energy_above_hull_meV_per_atom": 10, "magnetic_order": "none"}, "notes_on_the_results": {"notes": ["HSE06 puts the valence top at Γ, so the holes' masses may differ from these.", "The gap of these bands, 1.09 eV, is well under HSE06's with spin–orbit coupling, 1.85, so their edges may be other states than the real ones, or have other shapes.", "The conduction band may be cerium's 4f, which r²SCAN misplaces.", "The remaining notes are on the crystal's structure and ground state.", "The crystal lies 10 meV per atom above another structure of this formula, one from the Materials Project in space group P-3m1.", "At its size, the gap in r²SCAN is typically 20 to 40% too narrow, by our tests, and can be under half the real one."], "on_the_method": {"known_error": "We have no test on bands as narrow as its electrons', whose masses depend strongly on the functional, and whose real carriers often hop as small polarons."}}, "run_times": {"this_property": ["r²SCAN single point with band energies, 2 runs (10 atoms, 72 k-points): 10 s (bands at 10 k-points) and 15 s (bands at 32 k-points) on 4 vCPUs (Intel Xeon).", "r²SCAN single point with band energies, 4 runs (10 atoms, 72 k-points): from 8 s (bands at 159 k-points) to 16 s (bands at 320 k-points) on 16 vCPUs (Intel Xeon), summing to 47 s.", "BoltzTraP2, band interpolation and Boltzmann transport (10 atoms, 23 bands, 330 irreducible k-points): 51 s on 4 vCPUs (AMD EPYC).", "Together these used 18 vCPU-minutes."]}}